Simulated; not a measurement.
{"formula": "CrNbO4", "space_group": "Pbcn", "property": "band gap", "method": {"name": "HSE06, without phonons or spin–orbit coupling", "program": "dft", "known_error": "In our tests on 44 magnetic insulators of 3d metals, HSE06 missed the measured gap, mostly an edge of absorption, by 0.7 eV on average, and was usually too wide."}, "notes": ["HSE06's band edges were sought on its k-mesh, at points where the ground state's bands lie at or near their edges, and where its own levels pointed to a narrower gap. So a place that symmetry doesn't fix is usually taken from those bands, and is only rough.", "Excitations within a partly filled d shell can absorb light far below this gap.", "Coordinates of k are in the reciprocal axes of the conventional cell.", "The remaining notes are on the crystal's structure and ground state.", "r²SCAN+U can choose the wrong magnetic order, or give one to a crystal that really has none."], "structure": {"cell": {"a": 4.514, "b": 11.574, "c": 4.868}, "sites": [["Cr", "4c", 0, 0.0645, 0.25], ["Nb", "4c", 0, 0.3283, 0.25], ["O", "8d", 0.2289, 0.1899, 0.0768], ["O", "8d", 0.2425, 0.0612, 0.5836]], "relaxed_in": "r²SCAN+U (U = 1 eV on Cr)", "starting_structure": "a calculated one from the Materials Project"}, "values": {"band_gap_eV": 3.37, "gap_type": "indirect", "valence_top_at": "zone-boundary point k = (0.5, 0.5, 0.5)", "conduction_bottom_at": "near k = (0.28, 0.5, 0.22)", "least_direct_gap_eV": 3.52, "least_direct_gap_at": "near k = (0.32, 0.5, 0.28)", "sizes_of_the_largest_moments_within_atomic_spheres_μB": {"Cr": 2.41}}, "measured": ["Measured on CrNbO4 (alloy, P42/mnm): band gap 2.39 eV (UV-vis diffuse reflectance)."], "ground_state": {"method": "r²SCAN+U", "program": "dft", "energy_above_hull_meV_per_atom": 0, "band_gap_eV": 2.18, "magnetic_order": "antiferromagnetic"}, "run_times": {"this_property": ["HSE06 single point with band energies (24 atoms, 36 k-points, bands at 7 k-points, spin-polarised): 81 s on 16 vCPUs (AMD EPYC)."]}}